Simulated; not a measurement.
{"formula": "Ca2GeO4", "space_group": "P2_1/c", "property": "refractive index and optical absorption", "method": {"name": "r²SCAN by independent particles, moved to HSE06's gap, without excitons, local fields, phonons or spin–orbit coupling", "program": "dft", "known_error": "In our tests on 54 crystals with direct gaps over 1.2 eV, it missed the refractive index measured below the gap by 3% on average, while Abbe numbers were about a quarter too high, and absorption near the edge was often only half the measured."}, "notes": ["The remaining notes are on the crystal's structure and ground state.", "The gap in r²SCAN is typically 20 to 30% too narrow, by our tests."], "structure": {"cell": {"a": 5.653, "b": 6.886, "c": 10.444, "beta": 116.07}, "sites": [["Ca", "4e", 0.0066, -0.0008, 0.2952], ["Ca", "4e", 0.2828, 0.6519, 0.5641], ["Ge", "4e", 0.3587, 0.2162, 0.5821], ["O", "4e", 0.1399, 0.1613, 0.1352], ["O", "4e", 0.2662, 0.5247, 0.0485], ["O", "4e", 0.2921, 0.1564, 0.9224], ["O", "4e", 0.3093, 0.7407, 0.7946]], "relaxed_in": "r²SCAN", "starting_structure": "a guess, made by putting other elements into another crystal's structure, and relaxing or resizing it with learned potentials"}, "values": {"refractive_index_at_long_wavelengths": 1.78, "electronic_permittivity": 3.17, "refractive_index_at_589_nm": 1.8, "refractive_index_at_589_nm_by_polarisation": {"at 8° from c": 1.79, "nearly perpendicular to the bc plane": 1.81, "along b": 1.81}, "birefringence_at_long_wavelengths": 0.024, "birefringence_at_589_nm": 0.025, "abbe_number": 50, "onset_of_direct_absorption_at_1_per_μm_eV": 5.75, "onset_above_band_gap_eV": 0.21, "onset_of_direct_absorption_at_10_per_μm_eV": 6.61, "direct_absorption_at_589_nm_per_μm": 0, "efficiency_of_an_ideal_solar_cell_0.5_μm_thick_by_direct_absorption_percent": 0.0}, "ground_state": {"method": "r²SCAN", "program": "dft", "energy_above_hull_meV_per_atom": 42, "magnetic_order": "none"}, "notes_on_the_results": {"notes": ["Every transition is moved up by 1.06 eV, which makes the least direct gap 5.54 eV, as in HSE06. That is also its band gap.", "The transition across r²SCAN's least direct gap, at Γ, is allowed: its Kane energy 2|p|²/m is 1.02 eV, as a mean over polarisations. That is summed over the 2 transitions within about 0.03 eV of the lowest.", "Some polarisation reaches 1 per μm at 5.59 eV, and at 6.10 eV all of them do, a spread of 0.51 eV. The first polarisation lies along a and the last along b, 90° apart.", "Up to 13 eV, the mean ε₂, smoothed by 0.1 eV, has peaks of 4.5 at 9.0 eV and 4.2 at 11.0 eV.", "The onsets share the error of HSE06's gap. In our tests on crystals other than halides to which it gave 4 to 6 eV, HSE06 missed 14 measured band gaps by 0.4 eV on average, nearly always too narrow, and 28 edges of absorption by as much, either way.", "The remaining notes are on the crystal's structure and ground state.", "The crystal lies 42 meV per atom above another structure of this formula, a measured one (COD 2104154) in space group Pnma."]}, "run_times": {"this_property": ["HSE06 single point with band energies (28 atoms, 18 k-points, bands at 6 k-points): 24 s on 16 vCPUs (AMD EPYC).", "r²SCAN single point with independent-particle optics (28 atoms, 48 k-points, 24-point k-mesh for the optics, 236 bands, k·p interpolation between the k-points): 1.9 min on 4 vCPUs (AMD EPYC).", "r²SCAN single point with independent-particle optics (28 atoms, 48 k-points, 1 k-point for the optics, 87 empty bands): 44 s on 4 vCPUs (AMD EPYC).", "Together these used 17 vCPU-minutes."]}}